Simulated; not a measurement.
{"formula": "Ca5V3O13", "space_group": "P6_3/m", "property": "phonon spectrum", "method": {"name": "harmonic phonons by finite displacements in r²SCAN", "program": "The DFT code for the forces and phonopy 4.13 for the interpolation, with our own scripts for the force constants and sums", "known_error": "In our tests of r²SCAN on magnetic insulators, mostly with a U, the highest optical frequency at Γ, without any longitudinal shift, was typically 1% from the measured one and at worst 35% (17 crystals), and the entropy, which lacks the spins' part, up to 22% too low (4)."}, "notes": ["The force constants are from frozen waves at 4 distinct wavevectors, on a superlattice that is at least 13 Å across.", "The LO–TO splitting is from Born charges and ε∞ found by perturbation theory with PBEsol+U, on the crystal as relaxed in PBEsol+U, with a U of 2.4 eV on V, so the longitudinal modes and the highest frequency are less sure than the rest.", "The sums over the modes are given whether or not the crystal survives to each temperature, and leave out anharmonicity, thermal expansion and the spins' part.", "An instability between the calculated wavevectors could be missed, as could a weak one to a uniform strain.", "The Debye temperature is that of a Debye spectrum with the same mean frequency, and can lie far from the usual one, which rests on the sound waves.", "The dispersion's lines are in the reciprocal axes of the conventional cell, and run from Γ up to the wave that doubles the primitive cell. A point with * is interpolated, which is least sure for the lowest branches, and can make a real mode imaginary. At ζ = 0 the longitudinal modes have their shift for that direction. Only the lowest and the highest modes are listed, and … stands for the rest.", "The remaining notes are on the crystal's structure and ground state.", "Where the moments lie on non-metals, the gap in r²SCAN can be far narrower than a hybrid functional's.", "r²SCAN can choose the wrong magnetic order, or give one to a crystal that really has none."], "structure": {"cell": {"a": 9.872, "c": 6.879}, "sites": [["Ca", "4f", "1/3", "2/3", 0.0027], ["Ca", "6h", 0.2534, 0.0135, 0.25], ["V", "6h", 0.4037, 0.3733, 0.25], ["O", "2a", 0, 0, 0.25], ["O", "6h", 0.1649, 0.6642, 0.25], ["O", "6h", 0.5313, 0.1369, 0.25], ["O", "12i", 0.0884, 0.3396, 0.5545]], "relaxed_in": "r²SCAN", "starting_structure": "a calculated one from the Materials Project"}, "values": {"has_imaginary_modes": false, "highest_frequency_cm-1": 950, "optical_frequencies_at_gamma_cm-1": [30, 30, 76, 83, 83, 87, 95, 95, 100, 100, 107, 108, 116, 116, 119, 119, 131, 131, 133, 148, 153, 153, 159, 159, 159, 162, 168, 180, 182, 182, 196, 197, 197, 198, 198, 203, 203, 203, 205, 207, 207, 208, 215, 215, 216, 216, 218, 233, 233, 236, 238, 241, 245, 248, 248, 256, 256, 284, 290, 290, 290, 290, 293, 293, 296, 296, 301, 302, 302, 349, 349, 352, 354, 358, 358, 358, 358, 360, 364, 368, 368, 368, 368, 394, 394, 397, 397, 399, 399, 412, 415, 416, 419, 420, 420, 446, 455, 461, 461, 802, 802, 815, 816, 816, 816, 818, 831, 831, 839, 839, 854, 854, 861, 869, 869, 878, 881, 881, 882, 887, 887, 902, 950], "frequencies_at_zone_boundary_cm-1": {"M": [45, 51, 57, 63, 66, 77, 81, 83, 84, 87, 89, 96, 106, 109, 109, 118, 118, 120, 126, 128, 133, 138, 142, 143, 144, 144, 154, 161, 166, 166, 173, 175, 180, 181, 184, 186, 191, 192, 196, 197, 201, 210, 211, 214, 215, 218, 220, 222, 223, 227, 231, 234, 236, 239, 242, 242, 254, 264, 272, 277, 289, 290, 291, 292, 292, 299, 302, 303, 303, 304, 304, 322, 345, 349, 350, 351, 354, 356, 357, 359, 359, 362, 367, 369, 373, 374, 391, 395, 396, 399, 400, 401, 412, 414, 414, 415, 420, 431, 442, 452, 466, 468, 802, 803, 810, 816, 821, 825, 829, 829, 833, 842, 847, 856, 856, 861, 862, 873, 880, 880, 883, 884, 889, 916, 934, 946], "L": [49, 49, 65, 65, 76, 76, 86, 86, 90, 90, 98, 98, 107, 107, 113, 113, 121, 121, 131, 131, 144, 144, 154, 154, 164, 164, 171, 171, 172, 172, 178, 178, 184, 184, 191, 191, 194, 194, 196, 196, 207, 207, 210, 210, 218, 218, 223, 223, 234, 234, 241, 241, 248, 248, 254, 254, 256, 256, 260, 260, 261, 261, 280, 280, 282, 282, 290, 290, 293, 293, 299, 299, 345, 345, 351, 351, 357, 357, 361, 361, 368, 368, 376, 376, 379, 379, 387, 387, 394, 394, 405, 405, 407, 407, 430, 430, 438, 438, 439, 439, 444, 444, 802, 802, 809, 809, 812, 812, 838, 838, 845, 845, 851, 851, 867, 867, 875, 875, 882, 882, 893, 893, 897, 897, 927, 927], "A": [71, 71, 71, 71, 79, 79, 86, 86, 86, 86, 104, 104, 108, 108, 108, 108, 121, 121, 121, 121, 145, 145, 148, 148, 149, 149, 149, 149, 168, 168, 188, 188, 188, 188, 203, 203, 203, 203, 203, 203, 204, 204, 213, 213, 213, 213, 218, 218, 237, 237, 238, 238, 238, 238, 253, 253, 257, 257, 257, 257, 282, 282, 282, 282, 282, 282, 287, 287, 290, 290, 290, 290, 350, 350, 355, 355, 355, 355, 367, 367, 367, 367, 379, 379, 379, 379, 385, 385, 394, 394, 394, 394, 403, 403, 435, 435, 436, 436, 436, 436, 450, 450, 805, 805, 805, 805, 815, 815, 833, 833, 833, 833, 867, 867, 873, 873, 873, 873, 882, 882, 882, 882, 904, 904, 924, 924]}, "dispersion_cm-1": {"(ζ, 0, 0)": {"ζ = 0": [0, 0, 0, 30, 30, 76, 83, 87, 89, 95, 95, 100, 100, 107, 108, 116, 116, 119, 119, 131, 131, 133, 148, "…", 883, 887, 902, 923, 950], "ζ = 1/4*": [28, 30, 46, 46, 49, 76, 77, 85, 90, 91, 100, 100, 107, 107, 111, "…", 884, 889, 911, 928, 949], "ζ = 1/2": [45, 51, 57, 63, 66, 77, 81, 83, 84, 87, 89, 96, 106, 109, 109, "…", 884, 889, 916, 934, 946]}, "(ζ, ζ, 0)": {"ζ = 0": [0, 0, 0, 30, 30, 76, 83, 87, 89, 95, 95, 100, 100, 107, 108, 116, 116, 119, 119, 131, 131, 133, 148, "…", 883, 887, 902, 923, 950], "ζ = 1/3*": [50, 63, 63, 63, 68, 68, 70, 82, 82, 93, 95, 95, 103, 104, 116, 116, 125, 125, 128, 133, 133, 135, 135, "…", 880, 881, 881, 886, 886, 919, 940, 940], "ζ = 1/2": [45, 51, 57, 63, 66, 77, 81, 83, 84, 87, 89, 96, 106, 109, 109, "…", 884, 889, 916, 934, 946]}, "(0, 0, ζ)": {"ζ = 0": [0, 0, 0, 30, 30, 76, 83, 83, 87, 95, 95, 100, 100, 107, 109, 116, 116, 119, 119, 131, 131, 133, 148, 153, 153, "…", 882, 887, 887, 902, 912, 950], "ζ = 1/4*": [38, 38, 61, 61, 78, 78, 83, 83, 86, 86, 91, 98, 100, 100, 113, 117, 117, 125, 125, 130, 130, 138, 149, "…", 887, 887, 890, 906, 913, 942], "ζ = 1/2": [71, 71, 71, 71, 79, 79, 86, 86, 86, 86, 104, 104, 108, 108, 108, 108, 121, 121, 121, 121, 145, 145, 148, 148, 149, 149, 149, 149, 168, 168, 188, 188, 188, 188, 203, 203, 203, 203, 203, 203, 204, 204, 213, 213, 213, 213, "…", 867, 867, 873, 873, 873, 873, 882, 882, 882, 882, 904, 904, 924, 924]}}, "density_of_states": {"bin_width_cm-1": 50, "percent_of_modes": [1, 8, 9, 13, 12, 11, 3, 13, 7, 1, 0, 0, 0, 0, 0, 0, 8, 8, 2, 0]}, "mean_frequency_cm-1": 363, "mean_frequency_by_element_cm-1": {"Ca": 203, "V": 428, "O": 410}, "debye_temperature_of_the_mean_frequency_K": 697, "widest_gap_cm-1": 326, "branch_groups": [{"branches": 72, "range_cm-1": [0, 324], "kinetic_energy_percent": {"O": 48, "Ca": 40, "V": 12}}, {"branches": 30, "range_cm-1": [344, 471], "kinetic_energy_percent": {"O": 85, "V": 11}}, {"branches": 24, "range_cm-1": [797, 950], "kinetic_energy_percent": {"O": 75, "V": 24}}], "zero_point_energy_meV_per_atom": 67.6, "vibrational_free_energy_meV_per_atom": {"50 K": 67, "100 K": 66, "200 K": 55, "298 K": 37, "600 K": -54, "1000 K": -230}, "vibrational_entropy_J_per_K_mol_atoms": {"50 K": 1.6, "100 K": 5.6, "200 K": 14.2, "298 K": 21.1, "600 K": 35.9, "1000 K": 48.0}, "isochoric_heat_capacity_J_per_K_mol_atoms": {"50 K": 3.3, "100 K": 8.9, "200 K": 15.7, "298 K": 19.0, "600 K": 22.9, "1000 K": 24.1}, "isochoric_specific_heat_at_298_K_J_per_g_K": 0.711, "mean_on_site_force_constant_N_per_m": {"Ca": 115, "V": 840, "O": 226}, "rms_displacement_along_one_axis_at_298_K_Å": {"Ca": 0.101, "V": 0.083, "O": 0.123}, "rms_displacement_along_one_axis_at_0_K_Å": {"Ca": 0.051, "V": 0.04, "O": 0.066}, "rms_displacement_by_axis_at_298_K_Å": {"Ca": {"c": 0.083, "perpendicular to c": 0.109}, "V": {"c": 0.081, "perpendicular to c": 0.085}, "O": {"c": 0.117, "perpendicular to c": 0.125}}}, "ground_state": {"method": "r²SCAN", "program": "dft", "energy_above_hull_meV_per_atom": 9, "magnetic_order": "antiferromagnetic"}, "notes_on_the_results": {"notes": ["The optical frequencies at Γ are without the shift of the longitudinal modes, which takes none above the highest.", "The zone's boundary is listed only where a wave doubles the cell. The softest mode there has 67% of its kinetic energy on O and 26% on Ca. O moves furthest.", "The forces are those of its calculated antiferromagnetic order at 0 K.", "The remaining notes are on the crystal's structure and ground state.", "The crystal's relaxation began in space group P6_3 with 42 atoms in the primitive cell, and ended within 0.03 Å of the higher symmetry of space group P6_3/m."]}, "run_times": {"this_property": ["r²SCAN single point, 108 runs (spin-polarised): from 54 s (42 atoms, 72 k-points) to 4.5 min (84 atoms, 36 k-points) on 16 vCPUs, summing to 5.7 h.", "PBEsol+U single point, 2 runs (42 atoms, spin-polarised): 93 s (36 k-points) and 2.1 min (96 k-points) on 4 vCPUs (Intel Xeon).", "PBEsol+U relaxation (42 atoms, 45 k-points, spin-polarised, 5 steps): 30 s on 16 vCPUs (AMD EPYC).", "PBEsol+U single point with band energies, 2 runs (42 atoms, 96 k-points, spin-polarised): 51 s (bands at 15 k-points) and 2.0 min (bands at 40 k-points) on 16 vCPUs (AMD EPYC).", "PBEsol+U DFPT permittivity and Born charges with their ground state (42 atoms, 96 k-points, 96-point k-mesh for the field's response in a reduced basis, spin-polarised): 9.8 min on one H100 GPU.", "phonopy, phonon spectrum and thermal properties from given force constants (42 atoms): 12 s on 4 vCPUs (AMD EPYC).", "phonopy, phonon density of states from given force constants (42 atoms): 5 s on 4 vCPUs (AMD EPYC).", "phonopy, phonon dispersion from given force constants (42 atoms): 2 s on 4 vCPUs (AMD EPYC).", "Together these used 93 vCPU-hours and 9.8 min of an H100."]}}